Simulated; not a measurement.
{"formula": "MnAl", "space_group": "Pnma", "property": "relaxed structure and formation energy", "method": {"name": "r²SCAN", "program": "dft", "known_error": "On magnetic metals in our tests, it missed measured formation enthalpies by 0.08 eV per atom and volumes by 2% on average. Its competing phases and elements may have used any of our builds. Put on one zero, their energies agreed within 0.13 meV per atom in nine of ten, but about one magnetic run in fifty ended in another state."}, "notes": ["A learned potential took the relaxation's first steps, and DFT finished it. No distortion of lower symmetry was looked for, except any that an order of spins or orbitals brings, so the crystal may be unstable against one.", "The hull is built from a list of measured and predicted phases of these elements, in the same method. Most of those were relaxed by a learned potential and then loosely by DFT, which in a few left the potential's cell as it was.", "In our tests the cohesive energies of 22 transition metals missed by 0.4 eV per atom on average, and a compound carries its elements' errors in proportion.", "The states at the Fermi level are averaged over about 0.1 eV.", "The formation energy is relative to antiferromagnetic δ-Mn (lower in r²SCAN than its usual form) and fcc Al.", "r²SCAN can give a metal moments that are too large, or that the real one lacks, and can choose the wrong order.", "r²SCAN's large moments on Mn made several metals' volumes over 5% too large in our tests."], "structure": {"cell": {"a": 4.898, "b": 4.354, "c": 5.239}, "sites": [["Mn", "4c", 0.1112, 0.25, 0.1276], ["Al", "4c", 0.0973, 0.25, 0.6259]], "relaxed_in": "r²SCAN", "before_relaxation": {"source": "a calculated one from the Alexandria database", "space_group": "Pnma", "cell": {"a": 4.854, "b": 4.302, "c": 5.175}, "sites": [["Mn", "4c", 0.1044, 0.25, 0.1246], ["Al", "4c", 0.1024, 0.25, 0.6245]]}}, "values": {"formation_energy_eV_per_atom": -0.28, "energy_above_hull_meV_per_atom": 44, "cohesive_energy_eV_per_atom": 3.69, "band_gap_eV": 0.0, "states_at_fermi_level_per_eV_per_atom": 0.42, "unenhanced_sommerfeld_coefficient_mJ_per_K2_per_mol_of_atoms": 1.0, "density_g_per_cm3": 4.87, "volume_Å3_per_atom": 13.96, "magnetic_order": "ferromagnetic", "kind_of_order_is_decided_in_this_method": true, "net_moment_μB_per_formula_unit": 3.1, "dimensions_of_bonding": 3, "is_polar": false, "nearest_neighbours_Å": {"Mn–Al": 2.6}, "neighbours": {"Mn": "8 Al at 2.60 to 2.85 Å and 4 Mn (2 at 2.76 and 2 at 2.78 Å) [anticuboctahedron]", "Al": "8 Mn at 2.60 to 2.85 Å and 4 Al (2 at 2.72 and 2 at 2.77 Å) [anticuboctahedron]"}, "lowest_mixture_of_other_formulas": [{"formula": "Mn3Al5", "space_group": "I4/mmm", "share_of_atoms": 0.5, "formation_energy_eV_per_atom": -0.283, "structure_is_from": "Alexandria"}, {"formula": "Mn5Al3", "space_group": "Cmmm", "share_of_atoms": 0.5, "formation_energy_eV_per_atom": -0.234, "structure_is_by_analogy": true}], "energy_above_that_mixture_meV_per_atom": -22}, "measured": ["Measured on MnAl (τ (L1_0), P4/mmm): density 5.2 g/cm³.", "Measured on MnAl (phase not stated): formation enthalpy -43.4 kJ/mol."], "notes_on_the_results": {"notes": ["The crystal lies 44 meV per atom above another structure of this formula, one from the Materials Project in space group P4/mmm. That structure has a formation energy of −0.324 eV per atom and 13.9 Å³ per atom, and is listed with 2 atoms in its primitive cell. On its own mesh of k-points, that structure's gap is zero in r²SCAN."]}, "run_times": {"relaxation_and_ground_state": ["The learned potential PET-OMat, first guess at the structure, which DFT may not use (8 atoms): 10 s on 4 vCPUs (AMD EPYC).", "r²SCAN single point, 8 runs (spin-polarised): from 10 s (8 atoms, 96 k-points) to 23 s (8 atoms, 420 k-points, light settings) on 4 vCPUs (AMD EPYC), summing to 1.9 min.", "r²SCAN single point, 13 runs (spin-polarised): from 8 s (8 atoms, 420 k-points, light settings) to 19 s (32 atoms, 112 k-points, light settings) on 16 vCPUs (AMD EPYC), summing to 2.4 min.", "r²SCAN relaxation, 6 runs (spin-polarised): from 10 s (8 atoms, 360 k-points, 6 steps) to 29 s (16 atoms, 168 k-points, 10 steps) on 16 vCPUs (AMD EPYC), summing to 2.0 min.", "r²SCAN single point with band energies (8 atoms, 864 k-points, bands at 330 k-points, spin-polarised): 15 s on 16 vCPUs (AMD EPYC).", "Together these used 83 vCPU-minutes."]}}